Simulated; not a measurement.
{"formula": "Cs2LiIrF6", "space_group": "Fm-3m", "property": "refractive index and optical absorption", "method": {"name": "r²SCAN by independent particles, moved to HSE06's gap, without excitons, local fields, phonons or spin–orbit coupling", "program": "dft", "known_error": "In our tests on 54 crystals with direct gaps over 1.2 eV, it missed the refractive index measured below the gap by 3% on average, while Abbe numbers were about a quarter too high, and absorption near the edge was often only half the measured."}, "notes": ["If p, d or f levels of Ir form a band edge, spin–orbit coupling mixes them, which can brighten a weak or forbidden transition, though not one that parity forbids.", "If this gap lies between the filled and the empty d levels of Ir, excitations within that shell can absorb light far below it.", "The onsets share the error of HSE06's gap. We have no test on such crystals, and in our tests on nine compounds of Pd, Pt or Ir without moments, none an oxide, fluoride or chloride, HSE06 missed the measured gap by 0.3 eV on average, either way.", "The remaining notes are on the crystal's structure and ground state.", "In our tests on compounds of Rh, Ir, Pd, Pt or Au with oxygen or a halogen, the gap in r²SCAN was typically 30 to 50% narrower than HSE06's, which may itself be too wide.", "With spin–orbit coupling a gap in r²SCAN is usually too narrow, so it needn't be nearer the real one than the gap without."], "caution": "Some of these results are doubtful; see the notes after them.", "structure": {"cell": {"a": 8.572}, "sites": [["Cs", "8c", 0.25, 0.25, 0.25], ["Li", "4a", 0, 0, 0], ["Ir", "4b", 0.5, 0.5, 0.5], ["F", "24e", 0.2621, 0, 0]], "relaxed_in": "r²SCAN", "starting_structure": "a calculated one from the Open Quantum Materials Database"}, "values": {"refractive_index_at_long_wavelengths": 1.62, "electronic_permittivity": 2.62, "refractive_index_at_589_nm": 1.63, "abbe_number": 73, "onset_of_direct_absorption_at_1_per_μm_eV": 4.63, "onset_above_band_gap_eV": 0.23, "onset_of_direct_absorption_at_10_per_μm_eV": 8.16, "direct_absorption_at_589_nm_per_μm": 0, "efficiency_of_an_ideal_solar_cell_0.5_μm_thick_by_direct_absorption_percent": 0.0}, "ground_state": {"method": "r²SCAN", "program": "dft", "energy_above_hull_meV_per_atom": 56, "magnetic_order": "none"}, "notes_on_the_results": {"notes": ["Every transition is moved up by 1.63 eV, which makes the least direct gap 4.41 eV, as in HSE06. That is also its band gap.", "The transition across r²SCAN's least direct gap, at X, is forbidden or nearly so: its Kane energy 2|p|²/m is under 0.01 eV. No transition at that point up to 3.0 eV higher has a mean Kane energy of 1 eV.", "Up to 11 eV, the mean ε₂, smoothed by 0.1 eV, has peaks of 1.2 at 8.7 eV and 6.6 at 9.5 eV.", "Spin–orbit coupling, which is left out, narrows the least direct gap by 0.29 eV, and may move the onsets by as much."]}, "run_times": {"this_property": ["HSE06 single point (10 atoms, 4×4×4 k-mesh): 8 s on 16 vCPUs (Intel Xeon).", "r²SCAN single point with independent-particle optics (10 atoms, 5×5×5 k-mesh, 78 bands, k·p interpolation between the k-points): 11 s on 4 vCPUs (Intel Xeon).", "r²SCAN single point with independent-particle optics (10 atoms, 5×5×5 k-mesh, 1 k-point for the optics, 22 empty bands): 5 s on 4 vCPUs (Intel Xeon).", "Together these used 3.2 vCPU-minutes."]}}